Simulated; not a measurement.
{"formula": "HoNiSb", "space_group": "F-43m", "property": "relaxed structure and ground state", "method": {"name": "AM05", "program": "VASP 6.6.1", "in_general": "The crystal is relaxed with density functional theory in VASP, a plane-wave PAW code, using AM05, a GGA functional, with spin. DFT starts from a learned potential's guess (PET-MAD or PET-OMat) where that lies near the starting structure, and from the starting structure too where the guess goes far. A few collinear magnetic orders are tried wherever a moment survives, and the relaxation keeps the starting symmetry unless such an order lowers it. All this is at 0 K, for perfectly ordered crystals, without zero-point energy, spin–orbit coupling, a Hubbard U or long-range dispersion forces. VASP gives the energies, forces and stresses, and our own optimiser moves the atoms and the cell, with the stress corrected for the finite cutoff.", "caveats": ["Holding 4f in the core can leave false steps in formation energy against La and Lu, which keep it in the valence. We haven't measured them in AM05. A frozen 4f shell overstates the lanthanides' contraction. In our r²SCAN tests against measured cells, insulators' volumes were typically 2% too large with Pr or Nd and 1 to 2% too small with Dy to Tm, against 0.5% too large with Y, La or Lu.", "Our PAW files hold the 4f electrons of Ho in the core, as those of a trivalent ion, so its 4f moments and levels are left out unless a method treats that shell by name."]}, "notes": ["Ho is calculated as trivalent, with its 4f electrons held in the core, so their moment and levels are left out.", "Holding 4f in the core can leave false steps in formation energy against La and Lu, which keep it in the valence. We haven't measured them in AM05. A frozen 4f shell overstates the lanthanides' contraction. In our r²SCAN tests against measured cells, insulators' volumes were typically 2% too large with Pr or Nd and 1 to 2% too small with Dy to Tm, against 0.5% too large with Y, La or Lu."], "structure": {"cell": {"a": 6.237}, "sites": [["Ho", "4a", 0, 0, 0], ["Ni", "4c", 0.25, 0.25, 0.25], ["Sb", "4b", 0.5, 0.5, 0.5]], "relaxed_in": "AM05", "starting_structure": "a measured one from the Crystallography Open Database", "before_relaxation": {"space_group": "F-43m", "cell": {"a": 6.29}, "sites": [["Ho", "4a", 0, 0, 0], ["Ni", "4c", 0.25, 0.25, 0.25], ["Sb", "4b", 0.5, 0.5, 0.5]]}}, "values": {"volume_Å3_per_atom": 20.22, "density_g_per_cm3": 9.45, "formation_energy_eV_per_atom": -0.936, "band_gap_eV": 0.31, "least_direct_gap_eV": 1.25, "magnetic_order_without_4f_moments": "none"}, "measured": ["Measured at an unlisted temperature: a = 6.290 Å (Proc. Rare Earth Res. Conf., 11th 2, 642, 1974; COD 1537832). The relaxed volume is 2.5% smaller."], "notes_on_the_results": {"notes": ["Relaxed HoNiSb: space group F-43m, 3 atoms in the primitive cell, 20.22 Å³ per atom, 9.45 g/cm³", "Neighbours: Ho has 4 Ni at 2.70 Å and 6 Sb at 3.12 Å. Ni has 4 Sb at 2.70 Å and 4 Ho at 2.70 Å. Sb has 4 Ni at 2.70 Å and 6 Ho at 3.12 Å.", "Formation energy: −0.936 eV per atom, from hcp Ho (space group P6_3/mmc), ferromagnetic fcc Ni (space group Fm-3m) and rhombohedral Sb (space group R-3m).", "Magnetism: no moments survive from a start with parallel spins. Ho's 4f moment is left out, since its 4f electrons are held in the core.", "Band gap (AM05): 0.31 eV, indirect, from Γ to X. The least direct gap is 1.25 eV, at a point near k = (0.17, 0.06, 0). Here k is in the reciprocal axes of the conventional cell."]}, "run_times": {"this_calculation": ["The learned potential PET-OMat, first guess at the structure, which DFT may not use (3 atoms): 7 s on 4 vCPUs (Intel Xeon).", "VASP, AM05 single point, 3 runs (3 atoms): from 14 s (4×4×4 k-mesh, spin-polarised, light settings) to 29 s (8×8×8 k-mesh) on 16 vCPUs, summing to 65 s.", "The learned potential PET-OMat, finite-difference Hessian to precondition DFT's relaxation (3 atoms): 10 s on 4 vCPUs (AMD EPYC).", "VASP, AM05 relaxation (3 atoms, 6×6×6 k-mesh, 3 steps): 52 s on 16 vCPUs (AMD EPYC).", "VASP, AM05 single point with band energies (3 atoms, 7×7×7 k-mesh, bands at 99 k-points): 35 s on 16 vCPUs (Intel Xeon).", "Together these used 42 vCPU-minutes."]}}